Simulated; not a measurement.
{"formula": "KIO4", "space_group": "I4_1/a", "property": "large polarons", "method": {"name": "r²SCAN, by Fröhlich's model and Feynman's solution of it, from the band masses, the Born charges and the vibrations at Γ", "program": "dft", "known_error": "In our tests on six simple semiconductors and halides, the electrons' coupling lay within 20% of the value that follows from measurements in five (listed by Devreese, arXiv:cond-mat/0004497) and was half of it in CuCl (whose measured phonon we took from memory), and holes, edges of d or f bands and compounds of Pb, Bi or Po weren't tested."}, "notes": ["Spin–orbit coupling is left out. Where an edge is made of the levels of I, other than s levels, it can change that carrier's mass severalfold, and the other values change with the mass.", "Masses are in electron masses, at the polar phonons' energy from each band edge, and α is the Fröhlich coupling. The model leaves out short-range forces, which can trap a carrier whatever its α.", "Here k is in the reciprocal vectors of the cell that is given.", "The remaining notes are on the crystal's structure and ground state.", "The gap in r²SCAN is typically 20 to 30% too narrow, by our tests."], "structure": {"origin_choice": 2, "cell": {"a": 5.746, "c": 12.481}, "sites": [["K", "4a", 0, 0.25, 0.125], ["I", "4b", 0, 0.25, 0.625], ["O", "16f", 0.1334, 0.0314, 0.7046]], "relaxed_in": "r²SCAN", "starting_structure": "a calculated one from the Materials Project"}, "values": {"electron_frohlich_coupling": 3.68, "electron_polaron_binding_meV": 131, "electron_polaron_mass_m_e": 1.7, "hole_frohlich_coupling": 15.9, "hole_polaron_binding_meV": null, "hole_polaron_mass_m_e": null, "mean_longitudinal_polar_phonon_meV": 34}, "ground_state": {"method": "r²SCAN", "program": "dft", "energy_above_hull_meV_per_atom": 78, "magnetic_order": "none"}, "notes_on_the_results": {"notes": ["ε∞ is 2.64 and ε₀ is 5.74, and 1/ε∞ − 1/ε₀, as a mean over directions, is 0.204. The longitudinal polar modes that screen most lie between 17 and 109 meV. One mean stands for them only roughly.", "Electrons, at Γ: the conductivity mass is 0.74, and α uses ⟨√m⟩² = 0.73. Summed over the polar modes, α is 3.68, and with a mean phonon of 34 meV the length √(ħ/2mω) is 12.5 Å. The polaron is bound by 131 meV, and its mass is 1.7.", "Holes, at a point near k = (0.14, 0.19, 0.07): the conductivity mass is 11, and α uses ⟨√m⟩² = 14. Summed over the polar modes, α is 15.89, and with a mean phonon of 34 meV the length √(ħ/2mω) is 2.9 Å. The polaron is bound by 996 meV, and its mass is 13000. By direction and band, the masses run from about 6.0 to 36 or more, so one mass stands for them only roughly. The polaron's binding and mass count as no value, since so strongly coupled a carrier may well trap itself and hop, which a large polaron's model doesn't describe. At Γ the valence bands are within 0.02 eV of this edge, which a parabola with that conductivity mass wouldn't be, so the holes' values are rough.", "Each band within 0.12 eV of an edge is calculated out to 0.4 Å⁻¹ from it, and interpolated smoothly between the calculated directions. The conductivity mass is from the carriers' mean squared speed in those bands, by Boltzmann's weights. Their kT is set to two fifths of the phonons' energy, so that a parabolic band's current would be carried at that energy.", "For the coupling and the range of masses, a band is taken as a parabola in each direction, which understates α and the polaron's mass where it flattens further out. Where it doesn't reach the phonons' energy, the parabola is fitted where it comes nearest to that, and is rough. In the coupling, a split-off band counts by its Boltzmann factor at 300 K, or is left out if it's over 0.04 eV away and flat in some direction. A polaron's mass is the conductivity mass times the factor that Feynman's whole solution gives for the ellipsoid that best fits its band."]}, "run_times": {"this_property": ["r²SCAN DFPT Γ-point phonons, permittivity and Born charges with their ground state (12 atoms, 4×4×4 k-mesh, further k-points of its own for the field's response): 17 s on 16 vCPUs (AMD EPYC).", "r²SCAN single point with band energies, 2 runs (12 atoms, 4×4×4 k-mesh): 10 s (bands at 1 k-point) and 16 s (bands at 49 k-points) on 4 vCPUs (AMD EPYC).", "r²SCAN single point with band energies (12 atoms, 4×4×4 k-mesh, bands at 393 k-points): 9 s on 16 vCPUs (AMD EPYC).", "Together these used 8.7 vCPU-minutes."]}}